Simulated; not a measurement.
{"formula": "La5YAu6", "space_group": "Immm", "property": "Bader charges", "method": {"name": "r²SCAN, with Bader's analysis of the density", "program": "our DFT code", "known_error": "In our tests on over 100 crystals, our DFT code's and VASP's mean charges of an element differed by 0.01 e in the median, and by about 0.3 e at most, in perchlorates, where our DFT code's match a calculation with all the electrons."}, "notes": ["A Bader charge is not an oxidation state: in a salt it's usually smaller, and in an alloy it also counts how the atoms share the space.", "Our own script averages the atoms' charges, and gives any maximum of the density on a bond between two like atoms of a non-metal or metalloid to those atoms.", "Electrons between the atoms, as in an electride, count as an atom's unless the density has a maximum there.", "The values leave out spin–orbit coupling."], "values": {"mean_charges_e": {"La": 1.48, "Y": 1.76, "Au": -1.52}, "mean_basin_volumes_Å3": {"La": 22.7, "Y": 15.7, "Au": 30.7}}, "structure": {"cell": {"a": 5.259, "b": 7.516, "c": 15.861}, "sites": [["La", "2a", 0, 0, 0], ["La", "4i", 0, 0, 0.3281], ["La", "4j", 0.5, 0, 0.1632], ["Y", "2d", 0.5, 0, 0.5], ["Au", "4h", 0, 0.221, 0.5], ["Au", "8l", 0, 0.2645, 0.1584]], "relaxed_in": "r²SCAN", "starting_structure": "a calculated one from the Alexandria database"}, "ground_state": {"method": "r²SCAN", "program": "our DFT code", "energy_above_hull_meV_per_atom": 64, "magnetic_order": "none"}, "run_times": {"this_property": ["Our DFT code, r²SCAN single point with Bader charges (12 atoms, 320 k-points): 21 s on 16 vCPUs (Intel Xeon)."]}}